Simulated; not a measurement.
{"formula": "Zn3Te2Se", "space_group": "Cc", "property": "Seebeck coefficient against doping and temperature", "of": {"carriers": "holes"}, "method": {"name": "Boltzmann equation at a constant relaxation time, on r²SCAN's bands with spin–orbit coupling and without rVV10", "program": "The DFT code and BoltzTraP2 26.3.1"}, "notes": ["BoltzTraP2 interpolated the bands from 181 k-points that symmetry leaves distinct, and misses further points near the edges by about 2 meV.", "Each mass is that of one parabolic band with as many holes and the same conductivity or Seebeck coefficient.", "The values without an axis are for grains of all orientations side by side. In so low a symmetry the axes are the conductivity's principal ones, which are found anew at each doping and temperature.", "While one sign of carrier conducts, the coefficient depends on how the relaxation time changes with energy, and not on its length. The second set of values has scattering in proportion to the density of states, which in doped crystals missed measurements by more, nearly always falling short, and sometimes had the wrong sign.", "The highest power factor is sought among the dopings of 10¹⁷ to 10²¹ per cm³ that give the coefficient the carriers' own sign, and leave the Fermi level within 0.5 eV of the gap.", "Doping only moves the Fermi level in the static crystal's bands, which is crude at 10²¹ per cm³. Phonon drag and polarons are left out, and whether the crystal can be so doped or so heated isn't calculated.", "The remaining notes are on the crystal's structure and ground state.", "The gap in r²SCAN+rVV10 is typically 20 to 30% too narrow, by our tests.", "With spin–orbit coupling a gap in r²SCAN+rVV10 is usually too narrow, so it needn't be nearer the real one than the gap without."], "caution": "Some of these results are doubtful; see the notes after them.", "values": {"net_doping_per_cm3": [1e+18, 1e+19, 1e+20, 1e+21], "seebeck_coefficient_microvolt_per_K": {"300 K": [452, 265, 113, 34], "600 K": [567, 371, 190, 65], "900 K": [630, 432, 243, 92]}, "seebeck_coefficient_with_scattering_by_density_of_states_microvolt_per_K": {"300 K": [346, 172, 67, 10], "600 K": [479, 287, 124, 21], "900 K": [548, 352, 170, 35]}, "seebeck_coefficient_by_axis_microvolt_per_K": {"best conducting": {"300 K": [432, 247, 107, 35], "600 K": [556, 361, 184, 66], "900 K": [624, 427, 239, 91]}, "second": {"300 K": [462, 274, 116, 36], "600 K": [573, 377, 193, 71], "900 K": [636, 438, 248, 99]}, "third": {"300 K": [482, 289, 118, 30], "600 K": [578, 380, 193, 58], "900 K": [632, 434, 242, 83]}}, "conductivity_over_relaxation_time_1e18_per_ohm_m_s": {"300 K": [0.051, 0.49, 4.6, 36], "600 K": [0.045, 0.45, 4.3, 35], "900 K": [0.042, 0.42, 4.0, 33]}, "conductivity_over_relaxation_time_by_axis_1e18_per_ohm_m_s": {"best conducting": {"300 K": [0.074, 0.69, 5.6, 43], "600 K": [0.058, 0.57, 5.2, 41], "900 K": [0.051, 0.51, 4.8, 39]}, "second": {"300 K": [0.043, 0.42, 4.2, 34], "600 K": [0.041, 0.41, 4.0, 34], "900 K": [0.038, 0.38, 3.8, 32]}, "third": {"300 K": [0.036, 0.37, 4.0, 31], "600 K": [0.038, 0.38, 3.8, 30], "900 K": [0.036, 0.36, 3.5, 28]}}, "undoped_seebeck_coefficient_microvolt_per_K": {"900 K": -561}, "undoped_seebeck_coefficient_with_scattering_by_density_of_states_microvolt_per_K": {"900 K": -863}, "undoped_seebeck_coefficient_by_axis_microvolt_per_K": {"best conducting": {"900 K": -496}, "second": {"900 K": -588}, "third": {"900 K": -604}}, "undoped_conductivity_over_relaxation_time_1e18_per_ohm_m_s": {"900 K": 0.00027}, "undoped_conductivity_over_relaxation_time_by_axis_1e18_per_ohm_m_s": {"best conducting": {"900 K": 0.00028}, "second": {"900 K": 0.00026}, "third": {"900 K": 0.00026}}, "undoped_carriers_of_each_sign_per_cm3": {"900 K": 1200000000000000.0}, "fermi_level_below_the_valence_band_top_eV": {"300 K": [-0.06, 0.0, 0.1, 0.35], "600 K": [-0.19, -0.07, 0.07, 0.34], "900 K": [-0.35, -0.17, 0.02, 0.32]}, "conductivity_mass_in_electron_masses": {"300 K": [0.55, 0.57, 0.62, 0.78], "600 K": [0.62, 0.62, 0.65, 0.81], "900 K": [0.68, 0.68, 0.7, 0.85]}, "seebeck_mass_in_electron_masses": {"300 K": [0.73, 0.77, 0.9, 1.1], "600 K": [0.89, 0.89, 0.94, 1.1], "900 K": [0.96, 0.96, 0.99, 1.1]}, "highest_power_factor_over_relaxation_time_1e10_W_per_m_K2_s": {"300 K": 5.9, "600 K": 17, "900 K": 31}, "doping_at_that_power_factor_per_cm3": {"300 K": 9e+19, "600 K": 3e+20, "900 K": 4e+20}, "seebeck_coefficient_at_that_power_factor_microvolt_per_K": {"300 K": 118, "600 K": 123, "900 K": 137}, "gap_of_these_bands_eV": 1.54}, "structure": {"cell": {"a": 7.269, "b": 12.589, "c": 7.265, "beta": 109.43}, "sites": [["Zn", "4a", 0, 0.0751, 0], ["Zn", "4a", 0.0044, 0.2396, 0.5187], ["Zn", "4a", 0.0268, 0.4165, 0.0199], ["Te", "4a", 0.3847, 0.0846, 0.1374], ["Te", "4a", 0.3854, 0.253, 0.6371], ["Se", "4a", 0.3853, 0.42, 0.1382]], "relaxed_in": "r²SCAN+rVV10", "starting_structure": "a calculated one from the Alexandria database"}, "ground_state": {"method": "r²SCAN+rVV10", "program": "dft", "energy_above_hull_meV_per_atom": 13, "magnetic_order": "none"}, "notes_on_the_results": {"notes": ["The bands have a gap of 1.54 eV, against a gap of 1.76 eV without spin–orbit coupling.", "Within 0.3 eV of their top, the valence bands have maxima at Γ (one valley) and at Γ (one valley, 0.04 eV lower).", "The undoped values hang on the gap, and the coefficient above all on the assumption that electrons and holes have the same relaxation time. At 900 K they hold only for a perfect crystal, since a real one's defects can outnumber so few carriers. At 900 K the coefficient can be tens of μV/K off, since the sums count no state over 18 kT from the Fermi level. At 300 and 600 K the gap is too wide for the sums to give them."], "on_the_method": {"known_error": "In our only tests with gaps over 1 eV in r²SCAN, on three oxides and TiCoSb, whose gaps reach 2.2 eV, it fell short of all 14 measured coefficients, typically by a third."}}, "run_times": {"this_property": ["r²SCAN single point, 2 runs (12 atoms): 22 s (5×5×5 k-mesh) and 29 s (36 k-points) on 4 vCPUs.", "r²SCAN single point with band energies, 2 runs (12 atoms, 36 k-points): 11 s (bands at 83 k-points) and 11 s (bands at 19 k-points) on 16 vCPUs (AMD EPYC).", "r²SCAN+SOC single point with band energies, 4 runs (12 atoms, 36 k-points): from 33 s (bands at 12 k-points) to 98 s (bands at 110 k-points) on 16 vCPUs (AMD EPYC), summing to 4.3 min.", "BoltzTraP2, band interpolation and Boltzmann transport (12 atoms, 14 bands, 181 irreducible k-points): 13 s on 4 vCPUs (AMD EPYC).", "BoltzTraP2, band interpolation and search for valleys (12 atoms, 14 bands, 181 irreducible k-points): 8 s on 4 vCPUs (AMD EPYC).", "Together these used 79 vCPU-minutes."]}}